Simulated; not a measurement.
{"formula": "Pb2Mo(PO4)(P2O7)", "space_group": "P2_1/c", "property": "electric field gradients and quadrupole couplings", "method": {"name": "r²SCAN+U (U = 2.7 eV on Mo)", "program": "dft", "known_error": "In our tests on 74 crystals, none a known magnet or with a U, 83 quadrupole couplings lay typically 10% from the measured ones, but small ones can be far off, and in four salts with nearly degenerate d orbitals Fe's Mössbauer splittings were mostly 1.6 to 3 times too large."}, "notes": ["The gradients are for atoms at rest. Vzz is the tensor's principal value of largest size. A coupling is the size of eQVzz/h, for the isotope's tabulated quadrupole moment Q (Stone, IAEA, INDC(NDS)-0833, 2021). A site's number counts its element's sites in the structure's order.", "Spin–orbit coupling is left out, which can move the gradients at and beside Pb. In our tests it moved some heavy elements' by next to nothing, and Bi's in Bi₂Se₃ by over half.", "We haven't compared a gradient at Pb1 and Pb2 with measurement, so the known error doesn't cover it.", "The gradients are those of the magnetic state, whose order, uneven filling of the orbitals or slight distortion can give a site a gradient or an asymmetry that the structure's symmetry forbids. Where it makes a site's atoms differ, the largest is given. An NQR line leaves out the hyperfine field of that order, which would split it.", "The remaining notes are on the crystal's structure and ground state.", "The gap in r²SCAN+U may be too narrow, but a U on Mo or W can also open a gap in a crystal that is really a metal.", "r²SCAN+U can choose the wrong magnetic order, or give one to a crystal that really has none."], "caution": "Some of these results are doubtful; see the notes after them.", "structure": {"cell": {"a": 6.584, "b": 7.077, "c": 20.091, "beta": 99.6}, "sites": [["Pb", "4e", 0.1697, 0.023, 0.2703], ["Pb", "4e", 0.1751, 0.1211, 0.5755], ["Mo", "4e", 0.4497, 0.6309, 0.6223], ["P", "4e", 0.0693, 0.1439, 0.9111], ["P", "4e", 0.3151, 0.6937, 0.4549], ["P", "4e", 0.3174, 0.5314, 0.2271], ["O", "4e", 0.0257, 0.1848, 0.4513], ["O", "4e", 0.13, 0.5526, 0.6256], ["O", "4e", 0.1741, 0.6715, 0.9113], ["O", "4e", 0.1797, 0.6789, 0.2522], ["O", "4e", 0.1814, 0.5057, 0.4656], ["O", "4e", 0.1869, 0.1441, 0.7037], ["O", "4e", 0.2227, 0.1809, 0.863], ["O", "4e", 0.3925, 0.7352, 0.026], ["O", "4e", 0.409, 0.6008, 0.1645], ["O", "4e", 0.4934, 0.516, 0.7194], ["O", "4e", 0.495, 0.6309, 0.4208]], "relaxed_in": "r²SCAN+U (U = 2.7 eV on Mo)", "starting_structure": "a measured one from the Crystallography Open Database"}, "values": {"sites": {"Pb1": {"Vzz_1e21_V_per_m2": 19.5, "asymmetry": 0.86}, "Pb2": {"Vzz_1e21_V_per_m2": 18.4, "asymmetry": 0.77}, "Mo": {"Vzz_1e21_V_per_m2": 5.97, "asymmetry": 0.04, "isotope": "95Mo", "quadrupole_coupling_size_MHz": 3.17, "highest_NQR_line_MHz": 0.952}, "P1": {"Vzz_1e21_V_per_m2": 5.23, "asymmetry": 0.16}, "P2": {"Vzz_1e21_V_per_m2": 6.62, "asymmetry": 0.35}, "P3": {"Vzz_1e21_V_per_m2": 1.77, "asymmetry": 0.66}, "O1": {"Vzz_1e21_V_per_m2": 8.83, "asymmetry": 0.65, "Vzz_axis": "towards a neighbouring P", "isotope": "17O", "quadrupole_coupling_size_MHz": 5.47, "highest_NQR_line_MHz": 1.53}, "O2": {"Vzz_1e21_V_per_m2": 9.1, "asymmetry": 0.25, "Vzz_axis": "towards a neighbouring P", "isotope": "17O", "quadrupole_coupling_size_MHz": 5.63, "highest_NQR_line_MHz": 1.67}, "O3": {"Vzz_1e21_V_per_m2": 8.3, "asymmetry": 0.48, "Vzz_axis": "towards a neighbouring P", "isotope": "17O", "quadrupole_coupling_size_MHz": 5.14, "highest_NQR_line_MHz": 1.48}, "O4": {"Vzz_1e21_V_per_m2": 7.87, "asymmetry": 0.32, "Vzz_axis": "towards a neighbouring P", "isotope": "17O", "quadrupole_coupling_size_MHz": 4.87, "highest_NQR_line_MHz": 1.43}, "O5": {"Vzz_1e21_V_per_m2": 13.1, "asymmetry": 0.46, "Vzz_axis": "at 25° to its shortest bond (to P)", "isotope": "17O", "quadrupole_coupling_size_MHz": 8.12, "highest_NQR_line_MHz": 2.34}, "O6": {"Vzz_1e21_V_per_m2": 7.13, "asymmetry": 0.35, "Vzz_axis": "towards a neighbouring P", "isotope": "17O", "quadrupole_coupling_size_MHz": 4.41, "highest_NQR_line_MHz": 1.29}, "O7": {"Vzz_1e21_V_per_m2": 9.39, "asymmetry": 0.46, "Vzz_axis": "towards a neighbouring P", "isotope": "17O", "quadrupole_coupling_size_MHz": 5.81, "highest_NQR_line_MHz": 1.68}, "O8": {"Vzz_1e21_V_per_m2": 9.61, "asymmetry": 0.43, "Vzz_axis": "towards a neighbouring P", "isotope": "17O", "quadrupole_coupling_size_MHz": 5.95, "highest_NQR_line_MHz": 1.73}, "O9": {"Vzz_1e21_V_per_m2": 8.57, "asymmetry": 0.13, "Vzz_axis": "towards a neighbouring P", "isotope": "17O", "quadrupole_coupling_size_MHz": 5.31, "highest_NQR_line_MHz": 1.59}, "O10": {"Vzz_1e21_V_per_m2": 8.95, "asymmetry": 0.56, "Vzz_axis": "towards a neighbouring P", "isotope": "17O", "quadrupole_coupling_size_MHz": 5.54, "highest_NQR_line_MHz": 1.58}, "O11": {"Vzz_1e21_V_per_m2": 9.41, "asymmetry": 0.63, "Vzz_axis": "towards a neighbouring P", "isotope": "17O", "quadrupole_coupling_size_MHz": 5.83, "highest_NQR_line_MHz": 1.64}}}, "ground_state": {"method": "r²SCAN+U", "program": "dft", "energy_above_hull_meV_per_atom": 0, "magnetic_order": "antiferromagnetic"}, "notes_on_the_results": {"notes": ["By Löwdin's projections, O11's p orbital along the axis of Vzz holds 1.55 electrons, and the two across it 1.78 each on average; O5's p orbital along the axis of Vzz holds 1.48 electrons, and the two across it 1.81 each on average; O8's p orbital along the axis of Vzz holds 1.55 electrons, and the two across it 1.78 each on average. These counts move charge from anions to cations, so they compare only between sites with like neighbours, and to about 0.03 electron. In our tests such counts followed large changes of a gradient, but not always those of about 10%.", "Where the asymmetry is near 1, Vzz's sign and axis say little.", "The remaining notes are on the crystal's structure and ground state.", "The ground state's band edges weren't searched for again with spin–orbit coupling, so its gap with that may be too wide."]}, "run_times": {"this_property": ["r²SCAN+U single point with electric field gradients (68 atoms, 48 k-points, spin-polarised): 6.9 min on 16 vCPUs (Intel Xeon).", "r²SCAN+U single point (68 atoms, 48 k-points, spin-polarised): 5.7 min on 16 vCPUs (AMD EPYC).", "Together these used 3.3 vCPU-hours."]}}